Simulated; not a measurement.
{"formula": "Ca6HfO8", "space_group": "Fm-3m", "property": "point defect", "of": {"defect": "interstitial Hf"}, "method": {"name": "r²SCAN supercell at one k-point, searched from several starting structures in PBEsol, corrected for its size, and set against HSE06's band edges", "program": "VASP 6.6.1, with our DFT code for the band edges and the permittivity, and pydefect 0.10.1 for the correction", "known_error": "This sort of defect wasn't checked systematically, but donors' levels deeper than 0.1 eV were 0.4 eV from measured ones on average, and anion vacancies' 0.6 eV; formation energies were 0.5 eV off for Schottky and Frenkel pairs, nearly all in halides, and a like calculation of neutral oxygen vacancies was 0.8 eV off."}, "notes": ["The remaining notes are on the crystal's structure and ground state.", "The gap in r²SCAN is typically 20 to 30% too narrow, by our tests."], "caution": "Some of these results are doubtful; see the notes after them.", "values": {"host_band_gap_eV": 5.85, "stable_charges": [4, 3, 1, 0, -1, -2], "further_charges_may_be_stable": true, "transition_levels": [{"charges": "+4/+3", "above_valence_band_eV": 3.99, "below_conduction_band_eV": 1.86}, {"charges": "+3/+1", "above_valence_band_eV": 4.41, "below_conduction_band_eV": 1.44}, {"charges": "+1/0", "above_valence_band_eV": 4.74, "below_conduction_band_eV": 1.1}, {"charges": "0/-1", "above_valence_band_eV": 5.44, "below_conduction_band_eV": 0.4}, {"charges": "-1/-2", "above_valence_band_eV": 5.72, "below_conduction_band_eV": 0.12}], "formation_energy_with_fermi_level_at_valence_band_top_eV": {"+4": -13.16, "+3": -9.18, "+2": -4.75, "+1": -0.36, "0": 4.38, "-1": 9.83, "-2": 15.55, "-4": 28.23}, "formation_energy_with_fermi_level_in_mid_gap_eV": -1.47, "growth_for_these_energies": {"favours_the_defect": "most", "chemical_potentials_from_elements_at_0_K_eV": {"Hf": -0.03}, "in_equilibrium_with": ["the phases into which the crystal would decompose, in its place", "solid CaO from the Materials Project", "solid CaHfO₃ from the Materials Project", "solid Hf₆O (structure by analogy)"]}, "opposite_growth": {"chemical_potentials_from_elements_at_0_K_eV": {"Hf": -9.63}, "in_equilibrium_with": ["the phases into which the crystal would decompose, in its place", "O₂ gas at 1000 K and 1 bar", "solid CaO from the Materials Project", "solid CaHfO₃ from the Materials Project"], "adds_to_formation_energy_eV": 9.61}, "unpaired_electrons": {"+4": 0, "+3": 1, "+1": 3, "0": null, "-1": 1, "-2": 0}, "capture_of_a_carrier": {"charge_before": 3, "captures": "hole", "zero_phonon_line_eV": 3.99, "relaxation_energy_eV": 1.24, "mean_phonon_energy_meV": 58, "huang_rhys_factor": null, "classical_barrier_to_nonradiative_capture_eV": 1.52, "emission_peak_if_radiative_eV": 2.75, "emission_width_at_300_K_eV": 0.7}}, "structure": {"cell": {"a": 9.529}, "sites": [["Ca", "24d", 0, 0.25, 0.25], ["Hf", "4a", 0, 0, 0], ["O", "8c", 0.25, 0.25, 0.25], ["O", "24e", 0.2202, 0, 0]], "relaxed_in": "r²SCAN", "starting_structure": "a calculated one from the Materials Project"}, "ground_state": {"method": "r²SCAN", "program": "our DFT code", "energy_above_hull_meV_per_atom": 12, "magnetic_order": "none"}, "notes_on_the_results": {"notes": ["Charges from +4 to −4 were calculated, in a supercell of 60 atoms whose images lie 9.5 Å apart. There, at one mean-value k-point, away from Γ, VASP relaxed 25 defect structures with PBEsol, and then, with r²SCAN, the best at each charge that the defect held. A relaxation stops, often at its first step in the second functional, once it is predicted to gain under 4 meV more in the first or 8 meV in the second, and that gain is counted. One that runs out of steps may have up to 50 meV left. The size correction (after Kumagai and Oba) uses a static permittivity of 12.4.", "Aligned by the mean electrostatic potential, HSE06's valence-band top lies 0.72 eV below r²SCAN's, and its conduction-band bottom 0.39 eV above r²SCAN's, whose gap is 4.73 eV with the supercell's settings. These values leave out spin–orbit coupling, which narrows the ground state's gap by 0.04 eV. Unless it is said below, a deep level stays put while those edges move, so its depth changes by that edge's shift.", "The level (+3/+1) takes more than one electron at once, but there the charge +2 lies 0.02 eV higher, so near that a negative U isn't shown.", "At a charge of +4, it has 6 O at 1.99 to 2.42 Å. At a charge of +3, with one unpaired electron and 62% of the atoms' spin on one Hf, it has 3 O at 2.04 Å. At a charge of +1, with three unpaired electrons and 75% of the atoms' spin on one Hf, it has 6 O at 2.43 to 2.66 Å. At a charge of 0, with four unpaired electrons and 67% of the atoms' spin on one Hf, it has 6 O at 2.66 Å. At a charge of −1, with one unpaired electron and 59% of the atoms' spin on one Hf, it has 6 O at 2.62 to 2.66 Å.", "These energies put the crystal 12 meV per atom above its competing phases of other formulas, which is within the functional's error, so it is taken as level with them, which narrows the chemical potentials' range or fixes them. From its element at 0 K, whatever else that would form, it costs 0.02 eV less.", "At a charge of +3 the defect can capture a hole from the valence-band top, which frees 3.99 eV. The atoms then move, by 7.7 amu^½ Å in mass-weighted distance, and give 1.24 eV to phonons, so the emission peaks at 2.75 eV. Of that relaxation, 0.48 eV is the correction for the cell's size, mostly for the ions' polarisation beyond it. The motion and its forces are only those within the cell. By the forces that set off that motion, the phonons' mean energy is 58 meV, and so the Huang–Rhys factor is 21. That makes the band 0.63 eV wide at half its height in the cold, and 0.70 eV at 300 K. The two states' parabolas cross 1.5 eV up, which is the classical barrier to capture without light. Any error in HSE06's gap passes into these energies. Stiff modes rule the phonons' mean energy, and far softer ones the atoms' motion, so that Huang–Rhys factor can't be trusted. The hole is taken from its band's edge, though by this method it first traps itself in this crystal, by 0.51 eV, which would lower the zero-phonon line by as much. In our tests in GaN, this method's emission peaks were 0.15 to 0.9 eV too low.", "Where Hf has a partly filled d or f shell, its levels are less sure, since r²SCAN misplaces such a shell. The spin isn't settled, since with two unpaired electrons the charge of 0 lies only about 0.11 eV higher than with four. That near the conduction-band bottom, and at so high a charge, (−1/−2) may not lie in the gap at all, given the error of the correction for the cell's size.", "These numbers aren't settled, and are only for information. With the Fermi level at the valence-band top, the formation energy came out at 21.64 eV at a charge of −3.", "O₂ is taken as no richer than at 1000 K and 1 bar, and all else is at 0 K. With the Fermi level less than 3.29 eV above the valence-band top its energy is below zero, so it would form until it had pushed the Fermi level back.", "At a charge of −4, where it isn't stable, the last carriers may be the band's own, which only so small a cell holds near the defect. The size correction reaches 3.3 eV, so the energy at a charge of +4, +3 and −4 is less sure. The level (−1/−2) lies inside r²SCAN's own conduction band, and would leave the gap if it moved with that edge to HSE06's. Its structure at a charge of −2 isn't described here, and may differ by bonds that are broken or made. Each charge's spin was chosen at a k-point that splits degenerate levels, and in PBEsol unless another came close there, so a higher one may be the true one. Only its likeliest places were calculated, so a lower one may have been missed. Only the nearest neighbours are listed, so longer bonds may be left out. HSE06 often makes so wide a gap too narrow, by a few tenths of an eV or, in the widest, by over 2 eV, so levels may lie further from one edge or both than is given, and one just inside the true gap may be missed. The edges' error also passes into the formation energies of charged states, and of those with a shallow or localised carrier."]}, "run_times": {"this_property": ["Our DFT code, r²SCAN single point (15 atoms, 4×4×4 k-mesh): 7 s on 4 vCPUs (AMD EPYC).", "Our DFT code, HSE06 single point (15 atoms, 3×3×3 k-mesh): 24 s on 16 vCPUs (AMD EPYC).", "Our DFT code, r²SCAN single point with band energies (15 atoms, 5×5×5 k-mesh, bands at 4 k-points): 7 s on 4 vCPUs (AMD EPYC).", "Our DFT code, r²SCAN DFPT Γ-point phonons, permittivity and Born charges with their ground state (15 atoms, 4×4×4 k-mesh, further k-points of its own for the field's response): 23 s on 16 vCPUs (AMD EPYC).", "pydefect, finite-size charge corrections, 31 runs: 2 to 4 s each on 4 vCPUs (AMD EPYC), summing to 84 s.", "Its runs, timed or not, include those on the perfect crystal, and any on an element, but not those behind its hull of competing phases."]}}